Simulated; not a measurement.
{"formula": "Mg3SeS2", "space_group": "Immm", "property": "surface energy and band edges", "of": {"face": "(0 1 0)", "termination": "Mg3SeS2, with Mg3SeS2 at 2.65 Å beneath it as cut"}, "method": {"name": "r²SCAN on a slab, with HSE06 for the band edges that are marked so", "program": "dft", "known_error": "In our tests on ten faces, ionisation energies were on average 0.4 eV off in HSE06 and 0.8 in r²SCAN, and up to 1.1 and 1.7 too low (MgO), and seven faces' affinities 0.3 and 0.4 eV off on average, and up to 0.9 and 1.2; the surface energy is untested."}, "notes": ["The band edges are the crystal's own, and leave out the face's states in the gap.", "The cut breaks 9.5 Mg–S (2.65 Å) and 4.8 Mg–Se (2.65 Å) bonds per nm², for the two new faces together.", "The slab is bare and stoichiometric. A learned potential (PET-OMat) chose its cut and starting positions, from which r²SCAN relaxed it, with its middle held. A reconstruction may have been missed.", "The remaining notes are on the crystal's structure and ground state.", "The gap in r²SCAN is typically 20 to 30% too narrow, by our tests."], "structure": {"cell": {"a": 3.74, "b": 5.302, "c": 11.236}, "sites": [["Mg", "2a", 0, 0, 0], ["Mg", "4i", 0, 0, 0.3254], ["Se", "2d", 0.5, 0, 0.5], ["S", "4j", 0.5, 0, 0.1665]], "relaxed_in": "r²SCAN", "starting_structure": "a calculated one from the Alexandria database", "slab": {"atoms": 42, "thickness_A": 18.6, "surface_cell": {"a": 3.74, "b": 11.24, "gamma": 90.0}}}, "values": {"surface_energy_J_per_m2": 0.45, "ionisation_energy_eV": 5.31, "electron_affinity_eV": 2.35, "ionisation_energy_hse06_eV": 5.6, "electron_affinity_hse06_eV": 2.38, "gap_at_face_eV": 2.77, "empty_surface_states_below_conduction_bottom_eV": 0.2, "tensile_surface_stress_averaged_over_directions_N_per_m": 1.6, "outer_atoms_move_out_from_slab_middle_A": {"Mg": -0.13, "S": 0.03, "Se": 0.16}}, "ground_state": {"method": "r²SCAN", "program": "dft", "energy_above_hull_meV_per_atom": 15, "magnetic_order": "none"}, "run_times": {"this_property": ["The learned potential PET-OMat, first guess at the structure, which DFT may not use (6 atoms): 10 s on 4 vCPUs (AMD EPYC).", "The learned potential PET-OMat, screening and relaxations of candidate slabs, 3 runs (at most 128 atoms): from 34 s (1 face) to 4.0 min (14 faces) on 16 vCPUs (AMD EPYC), summing to 5.3 min.", "r²SCAN relaxation in a fixed cell, 6 runs (cell with vacuum): from 14 s (42 atoms, 10 k-points, 2 steps) to 30 s (48 atoms, 12 k-points, 3 steps) on 16 vCPUs (AMD EPYC), summing to 1.9 min.", "r²SCAN single point, 4 runs (cell with vacuum): from 9 s (30 atoms, 16 k-points) to 17 s (48 atoms, 12 k-points) on 16 vCPUs (AMD EPYC), summing to 56 s.", "r²SCAN single point, 8 runs: from 8 s (6 atoms, 120 k-points) to 60 s (42 atoms, 12 k-points, cell with vacuum) on 4 vCPUs (AMD EPYC), summing to 3.5 min.", "r²SCAN single point with band energies, 3 runs (cell with vacuum): from 33 s (42 atoms, 16 k-points, bands at 26 k-points) to 35 s (42 atoms, 12 k-points, bands at 21 k-points) on 16 vCPUs (AMD EPYC), summing to 1.7 min.", "r²SCAN single point with band energies (6 atoms, 72 k-points, bands at 1 k-point): 7 s on 4 vCPUs (AMD EPYC).", "HSE06 single point with band energies (6 atoms, 72 k-points, bands at 1 k-point): 14 s on 16 vCPUs (AMD EPYC).", "HSE06 single point, 3 runs (cell with vacuum): from 5.2 min (30 atoms, 9 k-points) to 6.2 min (36 atoms, 6 k-points) on 16 vCPUs (AMD EPYC), summing to 17 min.", "Together these used 7.5 vCPU-hours.", "These runs were for 3 cuts of its faces together."]}}